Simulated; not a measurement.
{"material": "amorphous SiO₂/largely crystalline HfO₂ with an oxide layer of 50% Dy and 50% Ra, at 3.6×10¹⁴ cations/cm²", "family": "thinner and thicker dipole layers between amorphous silica and largely crystalline hafnia", "design": {"dopant": "Ra", "codopant": "Dy", "share": 50, "cations": 4}, "added_cations_1e14_per_cm2": {"Dy": 1.81, "Ra": 1.81}, "method": "Learned potentials made this structure. NEP89 quenched the two films, and PET-MAD relaxed them, and then, with every mass set to 25 u, melted the middle of the stack at 5000 K, held it at 3200 K for 4.5 ps, cooled it to 1400 K in 9 ps and then to 100 K, and relaxed it. r²SCAN in our DFT code at 500 eV (PAW, Γ point, dipole correction) then relaxed it for up to 12 steps, towards 0.12 eV/Å. Atoms tagged 0 stayed where the potentials put them, and those tagged 2 moved as one body. The undoped stacks' and crystalline oxides' values were calculated beforehand in our DFT code, with the same PAW files. A threshold shift is the vacuum step of a blank, which is the same stack with a layer of HfO₂, less this stack's. The learned potential is poor for open 4f shells, so it melted Y in place of Dy, and only the DFT relaxation tells the two apart. There Dy is trivalent, with its 4f electrons held in the core, so their levels are left out of the gap. The blank's layer has as many cations as this one. What HSE06 adds to the blank is taken from a blank with eight. No cell was tested for whether bonds still join the silica to the hafnia.", "check_against_measurements": "At this dose the method failed its check. With La, Al and Y, mean shifts from the blank were 0.165 V off, where predicting no shift gives 0.166, though the three came out in the measured order. From the stack with no layer, which wasn't the check's zero, they were 0.05 V off. The measured values were interpolated or scaled from other doses, and the other elements and quantities are unchecked at this one. Measured with Dy alone, in other stacks: about −0.25 V from a 1 nm cap, of which an unknown share reached the interface (Van Elshocht et al., Journal of Vacuum Science and Technology B 27, 209, 2009). No measured shift was compared for Ra.", "limits": "There is no silicon channel, gate metal or fixed charge, and the layer was put at the interface by hand. The potentials have no explicit long-range electrostatics. PET-MAD's energies favour large dipoles more than r²SCAN's do, so it probably exaggerates differences between layers. The slab's free faces can set its gap. The melt's height is fixed by an assumed volume for each oxide, which the added thickness mostly repeats.", "note": "This is one small glass. Its step scatters from glass to glass by 0.6 to 1.2 V, depending on the layer, so only the mean of many is a prediction. A state's shares are as our DFT code divides it among the atoms, and another division would give other shares.", "caution": "Some of these results are doubtful; see the notes after them.", "zero_of_the_shifts": "The blank only adds HfO₂ to HfO₂, which should shift nothing, yet its vacuum step lies 0.21 ± 0.05 V from that of the stack with no layer, for an unknown cause. So the zero of these shifts is unsure by about that much, and those from the blank were mostly more negative than the measured ones.", "threshold_shift_of_all_cells_V": {"mean": -0.518, "standard_error": 0.079, "cells": 128, "mean_from_the_stack_with_no_layer": -0.305}, "r2SCAN": {"vacuum_step_hafnia_less_silica_eV": -1.526, "slab_gap_eV": 3.82, "highest_filled_state_shares": {"O": 0.95, "Si": 0.03, "Hf": 0.0, "Ra": 0.01, "Dy": 0.0}, "lowest_empty_state_shares": {"O": 0.4, "Si": 0.0, "Hf": 0.5, "Ra": 0.08, "Dy": 0.01}, "threshold_shift_V": 0.841, "largest_force_left_eV_per_angstrom": 0.36, "dopants": {"Dy": {"effective_coordination_number": 4.72, "oxygen_bond_angstrom": 2.249, "share_of_its_oxygens_on_Si": 0.82, "share_of_its_oxygens_on_Hf": 0.27}, "Ra": {"effective_coordination_number": 4.76, "oxygen_bond_angstrom": 2.728, "share_of_its_oxygens_on_Si": 0.67, "share_of_its_oxygens_on_Hf": 0.58}}, "Si_O_Si_bridges": 42, "oxygens_on_one_Si": 12, "O_O_bonds": 0}, "structure_from_the_learned_potentials": {"cell_angstrom": [10.5, 10.5, 28.0], "elements": "O O O Si O Si Si Si O O O O O O Si O Si Si O O O O O O Si O Si O O Si Si Si O Si O O O Si Si O O O O O O O O Si O O O Si O Si O O O O O O Si O Si O Si O Si O Si O Si O O O O O O O Hf O O O O O O Hf Hf Hf O Hf O Hf O O Hf O O O O O O O O O O Hf O O Hf O O O O Hf O Hf Hf O O O O Hf O Hf O O Hf O O O Hf Hf O O Hf Hf Hf Hf O Hf Hf O O Hf O Ra Dy Dy O Ra O O O", "tags": "101000111111111001111000110001010101111100111011101011100000001001110000112112112122122211111222121211211222112211112222212112211111212222212221111111111", "positions_angstrom": [[5.784, 7.16, 11.493], [4.009, 0.845, 5.749], [2.639, 10.212, 13.65], [4.506, 9.771, 5.864], [3.148, 3.468, 6.216], [2.521, 4.906, 6.812], [3.42, 4.893, 9.745], [8.792, 2.974, 9.248], [4.7, 10.453, 12.26], [6.779, 3.666, 12.201], [8.863, 1.144, 13.055], [6.499, 7.397, 14.152], [0.197, 2.899, 12.998], [8.354, 7.11, 12.284], [3.39, 2.89, 15.111], [4.399, 2.02, 8.109], [7.486, 9.611, 6.055], [3.794, 2.057, 9.646], [3.96, 2.033, 13.851], [3.073, 0.692, 9.986], [6.937, 9.292, 12.466], [7.993, 0.663, 5.914], [10.472, 0.589, 6.298], [8.596, 8.468, 5.641], [6.119, 10.297, 11.405], [10.34, 6.152, 10.823], [9.773, 7.464, 6.197], [3.448, 8.718, 5.152], [9.188, 4.302, 8.326], [4.074, 0.407, 13.749], [3.411, 1.947, 6.811], [8.892, 6.885, 10.76], [0.634, 7.739, 5.307], [0.38, 2.902, 14.615], [2.069, 1.305, 7.47], [2.497, 5.882, 10.642], [1.494, 7.831, 12.261], [6.838, 7.628, 12.614], [9.959, 1.761, 12.038], [7.245, 3.175, 9.631], [2.666, 6.396, 6.104], [0.243, 10.16, 8.694], [9.222, 8.368, 10.118], [2.863, 3.389, 9.906], [0.51, 0.535, 11.722], [9.349, 5.873, 6.124], [5.834, 9.704, 9.913], [1.302, 6.905, 10.978], [1.332, 8.102, 9.793], [8.902, 1.745, 8.192], [4.971, 2.396, 10.672], [9.834, 4.478, 6.838], [5.002, 5.189, 10.061], [6.51, 2.689, 10.996], [9.58, 2.568, 10.626], [1.863, 9.152, 6.993], [10.144, 7.732, 7.774], [6.03, 9.548, 5.282], [9.42, 3.087, 6.032], [0.948, 4.583, 6.986], [9.185, 1.55, 6.592], [3.348, 5.159, 8.17], [6.027, 6.431, 10.044], [7.209, 9.273, 7.618], [2.166, 7.961, 5.878], [6.98, 1.122, 11.295], [10.449, 8.621, 9.073], [7.653, 6.174, 9.977], [1.078, 0.036, 7.354], [4.611, 9.432, 7.461], [5.838, 8.989, 8.416], [5.655, 7.423, 8.804], [5.829, 2.517, 17.228], [1.907, 3.412, 14.847], [1.724, 4.318, 22.795], [8.413, 4.282, 18.906], [8.411, 7.899, 18.835], [4.162, 0.809, 22.845], [10.088, 1.016, 17.283], [5.934, 6.145, 17.221], [1.759, 2.572, 20.838], [9.913, 4.011, 15.326], [1.722, 0.818, 22.792], [6.975, 7.813, 22.796], [0.72, 2.684, 17.376], [5.6, 4.313, 21.322], [0.352, 4.315, 21.32], [8.268, 6.062, 22.42], [8.657, 2.572, 17.137], [7.268, 2.53, 18.654], [3.454, 9.438, 17.181], [1.97, 6.048, 18.694], [0.056, 1.402, 15.291], [4.165, 4.311, 22.846], [5.6, 0.811, 21.323], [9.413, 0.814, 22.848], [5.865, 7.805, 19.226], [1.761, 9.563, 20.838], [8.438, 0.569, 18.516], [9.416, 4.313, 22.845], [0.656, 0.813, 19.143], [0.614, 7.829, 19.138], [9.732, 2.566, 21.03], [6.032, 9.393, 17.138], [3.191, 4.176, 18.651], [8.266, 9.561, 22.421], [9.736, 9.566, 21.032], [4.483, 2.561, 21.032], [7.219, 9.54, 18.807], [3.322, 2.002, 16.508], [7.01, 6.064, 20.836], [9.734, 6.064, 21.026], [3.429, 6.168, 17.192], [4.732, 4.5, 17.358], [8.657, 6.054, 17.119], [9.873, 4.373, 17.388], [8.265, 2.563, 22.422], [4.485, 9.56, 21.03], [7.011, 9.558, 20.839], [6.975, 4.315, 22.792], [1.724, 7.812, 22.789], [4.637, 0.672, 17.322], [1.761, 6.06, 20.833], [9.85, 7.758, 17.417], [8.776, 8.94, 16.092], [4.485, 6.061, 21.029], [0.349, 0.817, 21.322], [5.885, 0.726, 19.112], [3.21, 0.837, 18.812], [5.923, 4.324, 19.122], [1.97, 9.554, 18.7], [2.065, 2.526, 18.792], [9.416, 7.812, 22.842], [0.652, 4.407, 19.178], [0.352, 7.812, 21.317], [5.603, 7.811, 21.322], [3.016, 6.06, 22.418], [3.015, 2.563, 22.421], [4.165, 7.81, 22.846], [7.322, 6.018, 18.708], [3.016, 9.56, 22.42], [7.008, 2.562, 20.839], [6.972, 0.812, 22.792], [4.534, 7.771, 17.688], [4.45, 4.072, 15.417], [10.487, 9.556, 13.886], [6.89, 9.241, 15.077], [2.298, 9.908, 11.396], [5.093, 0.079, 15.005], [7.356, 3.197, 14.463], [3.119, 7.81, 19.098], [0.648, 6.141, 17.173], [0.548, 9.585, 17.202]]}, "structure_after_r2SCAN": {"cell_angstrom": [10.5, 10.5, 28.0], "elements": "O O O Si O Si Si Si O O O O O O Si O Si Si O O O O O O Si O Si O O Si Si Si O Si O O O Si Si O O O O O O O O Si O O O Si O Si O O O O O O Si O Si O Si O Si O Si O Si O O O O O O O Hf O O O O O O Hf Hf Hf O Hf O Hf O O Hf O O O O O O O O O O Hf O O Hf O O O O Hf O Hf Hf O O O O Hf O Hf O O Hf O O O Hf Hf O O Hf Hf Hf Hf O Hf Hf O O Hf O Ra Dy Dy O Ra O O O", "tags": "101000111111111001111000110001010101111100111011101011100000001001110000112112112122122211111222121211211222112211112222212112211111212222212221111111111", "positions_angstrom": [[5.85, 7.261, 11.576], [4.009, 0.845, 5.749], [2.816, 10.417, 13.401], [4.506, 9.771, 5.864], [3.148, 3.468, 6.216], [2.521, 4.906, 6.812], [3.428, 4.943, 9.754], [8.735, 2.983, 9.221], [4.965, 10.618, 12.153], [6.87, 3.717, 12.079], [8.629, 1.09, 13.252], [6.722, 8.115, 14.166], [-0.087, 2.979, 12.869], [8.374, 7.129, 12.348], [3.49, 3.211, 14.742], [4.399, 2.02, 8.109], [7.486, 9.611, 6.055], [3.811, 2.106, 9.647], [3.991, 2.301, 13.498], [3.044, 0.771, 10.01], [7.215, 9.44, 12.104], [7.993, 0.663, 5.914], [10.472, 0.589, 6.298], [8.596, 8.468, 5.641], [6.274, 10.442, 11.21], [10.343, 6.184, 10.882], [9.773, 7.464, 6.197], [3.448, 8.718, 5.152], [9.188, 4.302, 8.326], [4.221, 0.696, 13.483], [3.411, 1.947, 6.811], [8.891, 6.903, 10.806], [0.634, 7.739, 5.307], [0.458, 3.093, 14.386], [2.069, 1.305, 7.47], [2.483, 5.923, 10.624], [1.545, 7.878, 12.263], [6.944, 7.9, 12.6], [9.685, 1.708, 12.109], [7.176, 3.308, 9.465], [2.666, 6.396, 6.104], [0.243, 10.16, 8.694], [9.192, 8.367, 10.109], [2.892, 3.433, 9.93], [0.257, 0.494, 11.828], [9.349, 5.873, 6.124], [5.814, 9.791, 9.815], [1.306, 6.941, 11.001], [1.292, 8.128, 9.806], [8.902, 1.745, 8.192], [5.011, 2.408, 10.651], [9.834, 4.478, 6.838], [4.986, 5.27, 10.131], [6.551, 2.778, 10.87], [9.388, 2.49, 10.643], [1.863, 9.152, 6.993], [10.144, 7.732, 7.774], [6.03, 9.548, 5.282], [9.42, 3.087, 6.032], [0.948, 4.583, 6.986], [9.185, 1.55, 6.592], [3.348, 5.159, 8.17], [6.03, 6.5, 10.114], [7.209, 9.273, 7.618], [2.166, 7.961, 5.878], [7.16, 1.238, 11.01], [10.414, 8.623, 9.068], [7.645, 6.198, 10.037], [1.078, 0.036, 7.354], [4.611, 9.432, 7.461], [5.838, 8.989, 8.416], [5.655, 7.423, 8.804], [6.038, 2.888, 16.807], [1.989, 3.642, 14.401], [2.038, 4.643, 22.383], [8.662, 4.625, 18.492], [8.688, 8.206, 18.593], [4.477, 1.134, 22.433], [10.201, 1.242, 17.004], [6.204, 6.389, 16.77], [2.073, 2.897, 20.426], [10.13, 4.323, 15.064], [2.037, 1.143, 22.379], [7.29, 8.138, 22.384], [0.853, 2.975, 17.055], [5.914, 4.638, 20.91], [0.666, 4.64, 20.908], [8.583, 6.386, 22.008], [8.813, 2.822, 16.732], [7.494, 2.861, 18.263], [3.717, 9.78, 16.752], [2.288, 6.382, 18.284], [0.281, 1.591, 15.055], [4.48, 4.636, 22.434], [5.914, 1.136, 20.911], [9.727, 1.139, 22.435], [6.159, 8.138, 18.748], [2.075, 9.888, 20.425], [8.698, 1.039, 18.441], [9.73, 4.638, 22.433], [0.944, 1.099, 18.74], [0.926, 8.132, 18.792], [10.046, 2.891, 20.618], [6.28, 9.831, 16.712], [3.431, 4.513, 18.27], [8.581, 9.886, 22.009], [10.051, 9.891, 20.62], [4.798, 2.886, 20.62], [7.553, 9.908, 18.302], [3.468, 2.409, 16.209], [7.324, 6.389, 20.424], [10.049, 6.389, 20.614], [3.703, 6.51, 16.773], [4.936, 4.802, 16.967], [8.921, 6.467, 16.745], [10.149, 4.711, 17.07], [8.58, 2.888, 22.01], [4.799, 9.885, 20.617], [7.326, 9.883, 20.426], [7.289, 4.64, 22.38], [2.039, 8.137, 22.377], [4.899, 1.028, 16.925], [2.075, 6.385, 20.421], [10.116, 8.119, 17.231], [8.917, 9.811, 16.33], [4.8, 6.386, 20.617], [0.663, 1.142, 20.91], [6.154, 1.071, 18.682], [3.485, 1.156, 18.438], [6.167, 4.664, 18.731], [2.318, 9.886, 18.3], [2.307, 2.83, 18.34], [9.731, 8.136, 22.43], [0.943, 4.748, 18.784], [0.666, 8.137, 20.905], [5.918, 8.136, 20.91], [3.33, 6.385, 22.006], [3.329, 2.888, 22.009], [4.479, 8.135, 22.434], [7.555, 6.363, 18.298], [3.331, 9.885, 22.008], [7.323, 2.887, 20.427], [7.286, 1.137, 22.38], [4.857, 8.126, 17.188], [4.538, 4.415, 15.012], [10.946, 9.519, 14.103], [7.322, 10.199, 14.572], [2.07, 10.015, 11.293], [5.264, 0.54, 14.755], [7.485, 4.316, 14.352], [3.445, 8.144, 18.644], [0.901, 6.496, 16.826], [0.879, 9.821, 16.853]]}, "notes_on_the_results": {"known_limit": "Where our DFT code holds a lanthanide's 4f shell in the core, it uses pslibrary's PAW files with an added f projector. That projector was set by agreement with VASP, so a repeat in VASP isn't wholly independent. "}, "run_times": ["melt and quench of 2 cells with the learned potential PET-MAD, 64 runs (153 atoms): 2,595 to 5,361 s each on 4 vCPUs (AMD EPYC, Intel Xeon).", "r²SCAN relaxation in our DFT code, 128 runs (153 atoms): 208 to 2,687 s each on 16 vCPUs (AMD EPYC, Intel Xeon).", "HSE06 single point in our DFT code, 4 runs (153 atoms): 413 to 945 s each on 16 vCPUs (AMD EPYC, Intel Xeon)."]}